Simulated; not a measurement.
{"formula": "C14H11NO3", "space_group": "P2_1", "property": "relaxed structure and formation energy", "method": {"name": "r²SCAN+rVV10", "program": "dft", "known_error": "On molecular and organic crystals with hydrogen in our tests, none with a Hubbard U, it put 14 formation energies 0.1 eV per atom below their measured enthalpies, and made volumes 5% too small, on average. Its competing phases and elements may have used any of our builds. Put on one zero, their energies agreed within 0.13 meV per atom in nine of ten, but about one magnetic run in fifty ended in another state."}, "notes": ["The hull is built from a list of measured and predicted phases of these elements, in the same method. Most of those were relaxed by a learned potential and then loosely by DFT, which in a few left the potential's cell as it was.", "The formation energy leaves out zero-point energy, which matters with so much hydrogen.", "The cohesive energy is relative to free atoms, and not to free molecules.", "An organic compound can lie far above the hull and still keep, since its bonds change only over high barriers.", "The groups are judged by their atoms' distances, and leave out bonds to metals.", "A label such as C1 counts that element's sites, in the structure's order.", "The formation energy is relative to graphite, H₂ molecules, O₂ molecules and N₂ molecules.", "Our list of phases has no other structure of this formula, so none was compared.", "In a crystal of molecules, the gap in r²SCAN+rVV10 was typically 35 to 45% narrower than by G₀W₀ in our tests."], "values": {"formation_energy_eV_per_atom": -0.047, "energy_above_hull_meV_per_atom": 359, "cohesive_energy_eV_per_atom": 5.11, "band_gap_eV": 2.68, "gap_is_direct": true, "least_direct_gap_eV": 2.68, "density_g_per_cm3": 1.39, "volume_Å3_per_atom": 9.92, "magnetic_order": "none", "covalent_groups_of_non_metals_per_formula_unit": {"C14H11NO3": 1}, "dimensions_of_bonding": 0, "is_polar": true, "nearest_neighbours_Å": {"C–H": 1.08, "O–N": 1.22, "C–C": 1.39, "C–O": 1.39}, "neighbours": {"C1, C2, C3, C4, C5, C7, C8, C9, C11 and C13": "1 H at 1.08 Å and 2 C at 1.39 to 1.40 Å (C–C–C 119 to 120°)", "C6 and C12": "3 C at 1.39 to 1.48 Å", "C10": "1 O at 1.39 Å, 2 C at 1.48 Å and 1 N at 1.53 Å", "C14": "1 H at 1.09 Å, 1 O at 1.45 Å and 2 C at 1.47 and 1.48 Å", "H1, H2, H3, H4, H5, H6, H7, H8, H9, H10 and H11": "1 C at 1.08 to 1.09 Å", "O1 and O2": "1 N at 1.22 Å", "O3": "2 C at 1.39 and 1.45 Å (63° apart)", "N": "2 O at 1.22 Å (125° apart) and 1 C at 1.53 Å"}, "lowest_mixture_of_other_formulas": [{"formula": "C", "share_of_atoms": 0.466}, {"formula": "NH3·H2O", "space_group": "Pbca", "share_of_atoms": 0.241, "formation_energy_eV_per_atom": -0.675}, {"formula": "H2O", "space_group": "R-3", "share_of_atoms": 0.207, "formation_energy_eV_per_atom": -1.067, "structure_is_from": "the Materials Project"}, {"formula": "CH4", "space_group": "I-43m", "share_of_atoms": 0.086, "formation_energy_eV_per_atom": -0.258, "structure_is_from": "the Materials Project"}], "energy_above_that_mixture_meV_per_atom": 359}, "structure": {"cell": {"a": 8.48, "b": 6.042, "c": 11.259, "beta": 94.14}, "sites": [["C", "2a", 0.036, 0, 0.1968], ["C", "2a", 0.0815, 0.6289, 0.1283], ["C", "2a", 0.0803, 0.0903, 0.8819], ["C", "2a", 0.1261, 0.463, 0.8135], ["C", "2a", 0.1398, 0.8332, 0.1682], ["C", "2a", 0.1836, 0.2577, 0.8529], ["C", "2a", 0.1887, 0.9409, 0.5022], ["C", "2a", 0.2484, 0.7324, 0.4771], ["C", "2a", 0.2509, 0.0599, 0.6001], ["C", "2a", 0.3559, 0.2174, 0.8622], ["C", "2a", 0.3717, 0.6432, 0.55], ["C", "2a", 0.3742, 0.9699, 0.674], ["C", "2a", 0.4346, 0.7621, 0.6479], ["C", "2a", 0.4464, 0.0825, 0.7805], ["H", "2a", 0.0814, 0.16, 0.2265], ["H", "2a", 0.093, 0.0108, 0.445], ["H", "2a", 0.1265, 0.9319, 0.9136], ["H", "2a", 0.1616, 0.4997, 0.1037], ["H", "2a", 0.2082, 0.5909, 0.7905], ["H", "2a", 0.1989, 0.641, 0.4002], ["H", "2a", 0.2051, 0.2226, 0.6187], ["H", "2a", 0.2659, 0.8633, 0.1754], ["H", "2a", 0.4196, 0.4818, 0.5311], ["H", "2a", 0.4462, 0.5073, 0.1797], ["H", "2a", 0.47, 0.1926, 0.2946], ["O", "2a", 0.3404, 0.2102, 0.0702], ["O", "2a", 0.4257, 0.7203, -0.0048], ["O", "2a", 0.4515, 0.322, 0.7846], ["N", "2a", 0.4299, 0.2175, 0.9903]], "relaxed_in": "r²SCAN+rVV10", "before_relaxation": {"source": "a measured one from the Crystallography Open Database", "space_group": "P2_1", "cell": {"a": 8.603, "b": 6.229, "c": 11.486, "beta": 94.42}, "sites": [["C", "2a", 0.031, 0, 0.1935], ["C", "2a", 0.0783, 0.6429, 0.131], ["C", "2a", 0.0811, 0.1009, 0.8782], ["C", "2a", 0.128, 0.4616, 0.8149], ["C", "2a", 0.1335, 0.8397, 0.1666], ["C", "2a", 0.1839, 0.2612, 0.8508], ["C", "2a", 0.1926, 0.9568, 0.503], ["C", "2a", 0.2492, 0.7564, 0.4789], ["C", "2a", 0.2532, 0.07, 0.6007], ["C", "2a", 0.3537, 0.2196, 0.8587], ["C", "2a", 0.3667, 0.6664, 0.5503], ["C", "2a", 0.3712, 0.9775, 0.6736], ["C", "2a", 0.4275, 0.7775, 0.6487], ["C", "2a", 0.4423, 0.0881, 0.7802], ["H", "2a", 0.0698, 0.1369, 0.2179], ["H", "2a", 0.1118, 0.0182, 0.4527], ["H", "2a", 0.119, 0.9638, 0.903], ["H", "2a", 0.1493, 0.5337, 0.1123], ["H", "2a", 0.1984, 0.5717, 0.7963], ["H", "2a", 0.2066, 0.6798, 0.4124], ["H", "2a", 0.2144, 0.2086, 0.6174], ["H", "2a", 0.2426, 0.8665, 0.173], ["H", "2a", 0.4064, 0.5289, 0.5326], ["H", "2a", 0.456, 0.526, 0.182], ["H", "2a", 0.4919, 0.2149, 0.3013], ["O", "2a", 0.3401, 0.2248, 0.0636], ["O", "2a", 0.4301, 0.7289, 0.0006], ["O", "2a", 0.4489, 0.3209, 0.7827], ["N", "2a", 0.4281, 0.2262, 0.9843]]}}, "measured": ["Measured at 200 K: a = 8.603 Å, b = 6.229 Å, c = 11.486 Å and β = 94.42° (Vidal-Albalat et al., Chemical communications (Cambridge, England), 2016; COD 7124676). The relaxed volume is 6.2% smaller. In the measured cell, the relaxed fractional coordinates put every atom but H within 0.10 Å of its measured place, and every H within 0.27 Å. A measured place of H is often rough, above all where it was found with X-rays, which hardly see H and put it too near the atom that it is bonded to."], "notes_on_the_results": {"notes": ["DFT reaches this structure both by itself and after a learned potential has taken the relaxation's first steps. No distortion of lower symmetry was looked for, except any that an order of spins or orbitals brings, so the crystal may be unstable against one.", "Its volume ends 6% smaller than in the measured structure from which it began. The calculation leaves out thermal and zero-point expansion.", "The strongest bonds, judged by their lengths, form separate C₁₄H₁₁O₃N groups, and the shortest contact between those is H–O at 2.32 Å. Between atoms other than H it is O–N at 3.00 Å.", "No moments survive from a start with parallel spins.", "The band gap is direct, at Γ. The conduction bands are as low at the zone-boundary point k = (0.5, 0, 0), to within 0.01 eV. Here k is in the reciprocal axes of the conventional cell."]}, "run_times": {"relaxation_and_ground_state": ["The learned potential PET-MAD, first guess at the structure, which DFT may not use (58 atoms): 47 s on 4 vCPUs (AMD EPYC).", "r²SCAN+rVV10 single point, 2 runs (58 atoms, 18 k-points, spin-polarised): 18 to 19 s each on 16 vCPUs (AMD EPYC).", "r²SCAN+rVV10 relaxation, 4 runs (58 atoms): from 16 s (12 k-points, 6 steps) to 36 s (18 k-points, 13 steps) on 16 vCPUs (AMD EPYC), summing to 96 s.", "r²SCAN+rVV10 single point with band energies, 2 runs (58 atoms, 18 k-points): 12 s (bands at 10 k-points) and 25 s (bands at 55 k-points) on 16 vCPUs (AMD EPYC).", "Together these used 48 vCPU-minutes."]}}